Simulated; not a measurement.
{"formula": "CoPdO2", "space_group": "R-3m", "property": "relaxed structure and formation energy", "method": {"name": "r²SCAN", "program": "dft", "known_error": "On oxides and halides in our tests, it missed measured formation enthalpies by 0.07 eV per atom and volumes by 1% on average."}, "notes": ["A learned potential took the relaxation's first steps, and DFT finished it. No distortion of lower symmetry was looked for, except any that an order of spins or orbitals brings, so the crystal may be unstable against one.", "The hull is built from a list of measured and predicted phases of these elements, in the same method. Most of those were relaxed by a learned potential and then loosely by DFT, which in a few left the potential's cell as it was.", "In our tests the cohesive energies of 22 transition metals missed by 0.4 eV per atom on average, and a compound carries its elements' errors in proportion.", "The states at the Fermi level are averaged over about 0.1 eV.", "Our list of phases has no other structure of this formula, so none was compared."], "values": {"formation_energy_eV_per_atom": -1.07, "energy_above_hull_meV_per_atom": 0, "cohesive_energy_eV_per_atom": 4.7, "band_gap_eV": 0.0, "states_at_fermi_level_per_eV_per_atom": 0.12, "unenhanced_sommerfeld_coefficient_mJ_per_K2_per_mol_of_atoms": 0.29, "density_g_per_cm3": 8.01, "volume_Å3_per_atom": 10.23, "magnetic_order": "none", "dimensions_of_bonding": 3, "is_polar": false, "nearest_neighbours_Å": {"Co–O": 1.89, "Pd–O": 2.0}, "neighbours": {"Co": "6 O at 1.89 Å [CoO₆ octahedron, angles 83 to 97°]", "Pd": "2 O at 2.00 Å (180° apart) and 6 Pd at 2.83 Å", "O": "3 Co at 1.89 Å and 1 Pd at 2.00 Å"}, "shortest_distances_of_other_pairs_Å": {"Co–Co": 2.83, "Co–Pd": 3.38}, "lowest_mixture_of_other_formulas": [{"formula": "Co3O4", "space_group": "Fd-3m", "share_of_atoms": 0.583, "formation_energy_eV_per_atom": -1.364, "structure_is_from": "the Materials Project"}, {"formula": "PdO", "space_group": "P4_2/mmc", "share_of_atoms": 0.333, "formation_energy_eV_per_atom": -0.586, "structure_is_from": "the Materials Project"}, {"formula": "Pd", "share_of_atoms": 0.083}], "energy_above_that_mixture_meV_per_atom": -79}, "measured": ["Measurements find no magnetic order, by magnetic susceptibility and heat capacity, on aligned single crystals (Takatsu et al., arXiv:1307.6503, 2013).", "The measured highest infrared-active phonon that isn't an LO mode is 730 cm⁻¹, by polarised infrared reflectance, on a single crystal (Seo et al., arXiv:2304.04432, 2023).", "The measured resistivity is 1070 μΩ cm, along c, at 300 K, on a single crystal (quoted by Mackenzie, arXiv:1612.04948, 2016).", "The measured resistivity is 3.05 μΩ cm, in the basal plane, at room temperature, by multi-contact electrical measurement, on single crystals (Nandi et al., arXiv:1804.01896, 2018).", "The measured plasma energy is 0.285 eV, along c, at room temperature, from a fit to reflectance spectra, on a single crystal (Macis et al., arXiv:2503.02591, 2025).", "The measured plasma energy is 4.13 eV, in the basal plane, at 295 K, from the optical conductivity, on a single crystal (Homes et al., arXiv:1811.01026, 2018).", "The measured Sommerfeld coefficient is 1.28 mJ/K² per mole of formula units (quoted by Takatsu et al., arXiv:0903.5206, 2009).", "Measured: Sommerfeld coefficient 0.32 mJ/(K² mol of atoms).", "Measured: band gap 0 eV (delafossite, metallic, no gap)."], "structure": {"cell": {"a": 2.825, "c": 17.749}, "sites": [["Co", "3a", 0, 0, 0], ["Pd", "3b", 0, 0, 0.5], ["O", "6c", 0, 0, 0.3874]], "relaxed_in": "r²SCAN", "before_relaxation": {"source": "a calculated one from the Materials Project", "space_group": "R-3m", "cell": {"a": 2.863, "c": 17.873}, "sites": [["Co", "3a", 0, 0, 0], ["Pd", "3b", 0, 0, 0.5], ["O", "6c", 0, 0, 0.3875]]}}, "notes_on_the_results": {"notes": ["The formation energy is relative to ferromagnetic fcc Co (lower in r²SCAN than its usual form), fcc Pd (ferromagnetic in r²SCAN, unlike the real metal; the moments lower it by about 10 meV per atom) and O₂ molecules.", "The relaxed crystal is itself among the listed phases, one from the Materials Project, and the Materials Project or the COD lists a sample in its space group.", "No lower state came from starting with parallel or opposed spins."]}, "run_times": {"relaxation_and_ground_state": ["r²SCAN single point, 15 runs: from 3 s (4 atoms, 784 k-points, light settings) to 80 s (8 atoms, 361 k-points, spin-polarised, light settings) on 4 vCPUs, summing to 8.0 min.", "r²SCAN relaxation, 3 runs (4 atoms): from 29 s (5,776 k-points, 4 steps) to 35 s (1,323 k-points, spin-polarised, 5 steps) on 16 vCPUs (AMD EPYC), summing to 98 s.", "r²SCAN single point with band energies (4 atoms, 1,323 k-points, bands at 582 k-points): 9 s on 4 vCPUs (AMD EPYC).", "Together these used 59 vCPU-minutes."]}}